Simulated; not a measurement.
{"formula": "C8H18Br4Si2", "space_group": "P-1", "property": "band gap under pressure", "method": {"name": "r²SCAN+rVV10, from cells of slightly less and more volume with the shape and atoms relaxed, at 0 K", "program": "dft", "known_error": "In our tests of r²SCAN on nine mostly stiff crystals without moments, the gap's dE/d ln V was on average 1.0 eV from the measured one and its dE/dP 7 meV per GPa, though a soft crystal's error per GPa can be many times that."}, "notes": ["Its molecules, chains or layers are only weakly bound to one another, so the modulus, and any slope per GPa, is rough.", "The remaining notes are on the crystal's structure and ground state.", "In a crystal of molecules, the gap in r²SCAN+rVV10 was typically 35 to 45% narrower than by G₀W₀ in our tests."], "caution": "Some of these results are doubtful; see the notes after them.", "structure": {"cell": {"a": 7.013, "b": 7.527, "c": 8.798, "alpha": 96.86, "beta": 108.42, "gamma": 113.79}, "sites": [["Si", "2i", 0.0183, 0.0277, 0.1399], ["C", "2i", 0.0667, 0.2805, 0.2573], ["C", "2i", 0.0763, 0.2718, 0.4326], ["C", "2i", 0.1276, 0.6759, 0.8349], ["C", "2i", 0.293, 0.4477, 0.2708], ["H", "2i", 0.0862, 0.8375, 0.5706], ["H", "2i", 0.1179, 0.4215, 0.504], ["H", "2i", 0.0973, 0.5302, 0.7642], ["H", "2i", 0.1379, 0.6652, 0.9597], ["H", "2i", 0.2076, 0.234, 0.5009], ["H", "2i", 0.2867, 0.4667, 0.1486], ["H", "2i", 0.2926, 0.7914, 0.8472], ["H", "2i", 0.3274, 0.5913, 0.3482], ["H", "2i", 0.4359, 0.4186, 0.3287], ["Br", "2i", 0.2996, 0.2176, 0.8641], ["Br", "2i", 0.3111, 0.9772, 0.2817]], "relaxed_in": "r²SCAN+rVV10", "starting_structure": "a measured one from the Crystallography Open Database"}, "values": {"gap_slope_with_pressure_meV_per_GPa": -86.4, "gap_slope_with_log_volume_eV": 0.84, "least_direct_gap_slope_with_log_volume_eV": 0.77, "hydrostatic_bulk_modulus_GPa": 9.7}, "ground_state": {"method": "r²SCAN+rVV10", "program": "dft", "energy_above_hull_meV_per_atom": 43, "band_gap_eV": 4.22, "magnetic_order": "none"}, "notes_on_the_results": {"notes": ["With 2% less and more volume (steps of 0.02 in ln V), and the shape and atoms relaxed, the pressure changes by +0.21 and −0.18 GPa, which is a bulk modulus of 9.7 GPa. Each 1% of volume changes a by 0.41%, b by 0.39% and c by 0.24%, and the angles too.", "The r²SCAN+rVV10 gap changes by −16 meV when squeezed and by +17 meV when stretched, so dE/d ln V is 0.84 eV and dE/dP is −86.4 meV per GPa.", "The least direct gap changes by −15 meV when squeezed and by +16 meV when stretched, so its dE/d ln V is 0.77 eV and its dE/dP is −79.5 meV per GPa.", "A slope of under 1 eV in the volume is within the method's error, so even its sign is unsure."]}, "run_times": {"this_property": ["r²SCAN+rVV10 relaxation in a fixed cell, 11 runs (32 atoms, 112 k-points): from 10 s (1 step) to 62 s (6 steps) on 16 vCPUs, summing to 4.5 min.", "r²SCAN+rVV10 single point with band energies, 3 runs (32 atoms, 36 k-points): from 5 s (bands at 54 k-points) to 9 s (bands at 75 k-points) on 16 vCPUs (AMD EPYC), summing to 22 s.", "Together these used 78 vCPU-minutes."]}}